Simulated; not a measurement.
{"formula": "KCdRuCl6", "space_group": "P312", "property": "altermagnetism and spin splitting", "method": {"name": "r²SCAN+rVV10", "program": "dft", "known_error": "Its classing of a given order agreed with a second analysis for all 137 antiferromagnets in our tests, so it is as sure as the calculated order and structure."}, "notes": ["These values belong to the calculated collinear order, which may well not be the real one, and another order would have others.", "The remaining notes are on the crystal's structure and ground state.", "Without a U, the gap in r²SCAN+rVV10 of a compound with moments on an open d shell can be several times too narrow.", "r²SCAN+rVV10 can choose the wrong magnetic order, or give one to a crystal that really has none."], "caution": "The crystal's structure or ground state is in some doubt; see the notes after the results.", "values": {"is_altermagnet": false, "largest_spin_moment_within_a_sphere_μB": 0.73}, "structure": {"cell": {"a": 6.523, "c": 6.643}, "sites": [["K", "1a", 0, 0, 0], ["Cd", "1d", "1/3", "2/3", 0.5], ["Ru", "1f", "2/3", "1/3", 0.5], ["Cl", "6l", 0.3751, 0.0302, 0.2952]], "relaxed_in": "r²SCAN+rVV10", "starting_structure": "a calculated one from the Alexandria database"}, "ground_state": {"method": "r²SCAN+rVV10", "program": "dft", "energy_above_hull_meV_per_atom": 36, "magnetic_order": "antiferromagnetic"}, "notes_on_the_results": {"notes": ["In the calculated order, spins are opposed in 2/3 of the Ru–Ru pairs at 6.52 Å and in all at 6.64 Å. The real crystal's pattern can be another.", "It isn't an altermagnet, since a translation takes one spin's atoms to the other's, which makes the two spins' bands the same at every k-point. None of the orders that were searched is one.", "The remaining notes are on the crystal's structure and ground state.", "The ground state leaves out spin–orbit coupling, which is strong on Ru, and can change or remove the moments, and with them the order and any gap."]}}